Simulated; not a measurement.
{"formula": "LiCeOTe", "space_group": "P4/nmm", "property": "magnetic ordering temperature, exchange couplings and magnons", "method": {"name": "r²SCAN linear response, with a classical Monte Carlo", "program": "The DFT code and UppASD 6.0.2", "known_error": "Our tests had too few crystals with such spins to give its error."}, "notes": ["These values belong to the calculated collinear order, which may well not be the real one, and another order would have others.", "The spins are turned slightly, with all the electrons free to relax, and the energy is mapped on E = −Σ J e·e over pairs of unit vectors, so a positive J favours parallel spins.", "The response is on a k-mesh of 96 points, with 172 empty bands and a smearing of 0.05 eV.", "The Curie–Weiss temperature is much rougher than an ordering temperature, and can have the wrong sign where couplings compete.", "With the same couplings, quantum spins S would have mean-field and Curie–Weiss temperatures (S + 1)/S times as large as these classical ones.", "The remaining notes are on the crystal's structure and ground state.", "r²SCAN leaves the 4f electron of trivalent Ce at the Fermi level, which can make an insulator a metal. A partly filled 4f shell has several states in r²SCAN, and a calculation can end in one that is up to 0.1 eV per atom above the lowest.", "r²SCAN can choose the wrong magnetic order, or give one to a crystal that really has none."], "caution": "Some of these results are doubtful; see the notes after them.", "structure": {"origin_choice": 2, "cell": {"a": 4.196, "c": 9.62}, "sites": [["Li", "2a", 0.75, 0.25, 0], ["Ce", "2c", 0.25, 0.25, 0.3823], ["O", "2b", 0.75, 0.25, 0.5], ["Te", "2c", 0.25, 0.25, 0.8164]], "relaxed_in": "r²SCAN", "starting_structure": "a calculated one from the Open Quantum Materials Database"}, "values": {"neel_temperature_K": null}, "ground_state": {"method": "r²SCAN", "program": "dft", "energy_above_hull_meV_per_atom": 10, "magnetic_order": "antiferromagnetic", "kind_of_order_is_decided_in_this_method": false}, "notes_on_the_results": {"notes": ["Because of the f moments of Ce, none of the figures below is given as a value.", "In this calculation it is an insulator. Its spins are Ce 1.00 μB, with what they induce around them. Spin–orbit coupling is left out, and the functional describes the f moments of Ce badly, so what follows may be far from the truth.", "The chief couplings in meV, each with the first atom's number of such neighbours and how their spins lie: Ce–Ce +0.46 (4 at 3.73 Å, half opposed), +0.18 (2 at 4.20 Å, opposed), −0.08 (2 at 4.20 Å, parallel).", "All of one atom's couplings add up to: Ce −0.46 meV. In such a sum each counts as positive where it favours this order. The model fades them out between 7 and 14 Å, and each sum is of the faded ones, though the chief couplings are given whole. Pairs that the crystal's symmetry relates have different couplings in this order, which no Heisenberg model on a rigid lattice would give. The couplings are therefore averaged, and then add up to: Ce −0.04 meV. In the model, parallel spins lie 1.1 meV per spin below this order, with the structure held.", "Cooled in UppASD, the model ends in another collinear order, 1.1 meV per spin below this order. In that state the Ce–Ce pairs at 3.73 Å that are opposed in this order have a mean cosine of +1.00, and the Ce–Ce pairs at 4.20 Å that are opposed in this order have a mean cosine of +1.00. That is for the averaged couplings. With those that were calculated, a small turn lowers this order's energy markedly, so a canted state or another order may lie lower.", "In a classical Monte Carlo (UppASD) the cooled state orders at 4.8 K, against 8.2 K in mean field. That state isn't the collinear order that was calculated. Couplings from small turns may not hold so far from the calculated order, so they suggest only that turning some spins would lower it. The Curie–Weiss temperature is +8.2 K for these classical spins.", "In our tests this response put near neighbours' couplings up to about 4 meV too far in favour of the order that it started from. With couplings as weak as these, that can decide whether the order is stable, and raise its temperature and its magnons' energies and speeds.", "The remaining notes are on the crystal's structure and ground state.", "The magnetic order is undecided, since the states that were compared may fill their orbitals differently.", "In its magnetic order, a distortion shifts atoms by up to 0.02 Å, which is averaged out in the structure that is given.", "Beside the open 4f shell of trivalent Ce, the gap in r²SCAN usually opens at the 4f levels, and one of this size was typically a third of HSE06's in our tests."]}, "run_times": {"this_property": ["r²SCAN single point (16 atoms, 60 k-points, spin-polarised, light settings): 3.1 min on 16 vCPUs (Intel Xeon).", "r²SCAN single point with exchange couplings (16 atoms, 96 k-points, spin-polarised): 14 min on 16 vCPUs (Intel Xeon).", "UppASD, classical Heisenberg Monte Carlo temperature scan with the model's ground state (4 spins and 292 couplings per cell, supercells of some thousands of spins): 37 s on 16 vCPUs (AMD EPYC).", "Together these used 4.7 vCPU-hours."]}}